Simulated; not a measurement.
{"formula": "TiV5Mn6", "space_group": "Cmmm", "property": "orbital make-up of the electronic states", "method": {"name": "r²SCAN, with Löwdin's projections of the states", "program": "our DFT code", "known_error": "In our tests on 61 crystals, our DFT code and VASP agreed within 0.05 eV on a centre and 1 point on a share nine times in ten, but another choice of orbitals often changes a share by 10 to 60% of itself, and typically moves a centre by 0.1 eV, or by 0.3 for an early metal's d and 0.7 for a metal's p."}, "notes": ["Our DFT code projects the states on free atoms' orbitals, made orthogonal by Löwdin's method, and our own script averages over energy, so counts and shares are approximate.", "A shell's centre is the mean energy of the middle 80% of its filled states, over all its element's atoms, and its marks are the means around their 10% and 90% points. Its count includes its share of the bonds, so a formally empty shell has one too.", "Energies are from the Fermi level, and states are counted down to −12 eV, or −17 for Ti 3d and V 3d. A shell may have gaps between its marks, so its centre is a mean and needn't be a level. Weight in a distant band can pull a mark far out, and the centre too.", "Densities of states are of both spins, and are converged to about 5%, except beside narrow peaks and in dips. Those at the Fermi level are averaged over about 0.1 eV, so beside a steep edge they take in its tail.", "The rest of the states lies in shells that aren't named, such as most elements' outer s, or in no orbital, as between the atoms. Most metals' empty p shells aren't projected on, so their neighbours' counts and shares take in part of that weight.", "The remaining notes are on the crystal's structure and ground state.", "r²SCAN can give a metal moments that are too large, or that the real one lacks, and can choose the wrong order.", "r²SCAN's large moments on V made several metals' volumes over 5% too large in our tests."], "structure": {"cell": {"a": 4.205, "b": 12.626, "c": 5.969}, "sites": [["Ti", "2a", 0, 0, 0], ["V", "2d", 0, 0, 0.5], ["V", "4i", 0, 0.3343, 0], ["V", "4j", 0, 0.3333, 0.5], ["Mn", "4l", 0, 0.5, 0.2544], ["Mn", "8n", 0, 0.1687, 0.2533]], "relaxed_in": "r²SCAN", "starting_structure": "a calculated one from the Alexandria database"}, "values": {"filled_shells": {"Ti 3d": {"electrons_per_atom": 3.0, "centre_eV": -1.89, "lower_mark_eV": -3.8, "upper_mark_eV": -0.3}, "V 3d": {"electrons_per_atom": 3.9, "centre_eV": -2.04, "lower_mark_eV": -3.7, "upper_mark_eV": -0.7}, "Mn 3d": {"electrons_per_atom": 5.8, "centre_eV": -2.42, "lower_mark_eV": -3.7, "upper_mark_eV": -1.0}}, "states_at_the_fermi_level_per_eV_per_atom": 0.52, "mean_states_per_eV_per_atom_in_ranges_from_the_fermi_level": {"−1.5 to 0 eV": 0.96, "−0.3 to 0 eV": 0.5, "0 to 0.3 eV": 0.61, "0 to 1.5 eV": 0.87}, "shares_at_the_fermi_level_percent": {"Mn 3d": 40, "V 3d": 28, "Ti 3d": 14, "the rest": 19}, "states_at_the_fermi_level_per_eV_per_atom_of_its_element": {"Ti 3d": 0.84, "V 3d": 0.35, "Mn 3d": 0.41}}, "ground_state": {"method": "r²SCAN", "program": "our DFT code", "energy_above_hull_meV_per_atom": 9, "magnetic_order": "ferrimagnetic"}, "notes_on_the_results": {"notes": ["Within 1.5 eV of the Fermi level the density of states, per eV and atom and averaged over about 0.1 eV, is highest (1.92) at the upper end of that range. Within 1.5 eV of the Fermi level it is lowest (0.48) at −0.10 eV."]}, "run_times": {"this_property": ["Our DFT code, r²SCAN single point with density of states (12 atoms, 486 k-points, 3,179-point k-mesh for the density of states, spin-polarised): 1.8 min on 16 vCPUs (AMD EPYC)."]}}